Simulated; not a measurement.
{"formula": "GeSb4Se7", "space_group": "P-3m1", "property": "band gap under pressure", "method": {"name": "r²SCAN+rVV10, from cells of slightly less and more volume with the shape and atoms relaxed, at 0 K", "program": "dft", "known_error": "In our tests of r²SCAN on nine mostly stiff crystals without moments, the gap's dE/d ln V was on average 1.0 eV from the measured one and its dE/dP 7 meV per GPa, though a soft crystal's error per GPa can be many times that."}, "notes": ["Its molecules, chains or layers are only weakly bound to one another, so the modulus, and any slope per GPa, is rough.", "The remaining notes are on the crystal's structure and ground state.", "The ground state's two gaps alone don't show whether spin–orbit coupling has inverted the bands."], "caution": "Some of these results are doubtful; see the notes after them.", "structure": {"cell": {"a": 4.018, "c": 22.581}, "sites": [["Ge", "1a", 0, 0, 0], ["Sb", "2d", "1/3", "2/3", 0.1544], ["Sb", "2d", "1/3", "2/3", 0.4166], ["Se", "1b", 0, 0, 0.5], ["Se", "2c", 0, 0, 0.2227], ["Se", "2d", "1/3", "2/3", 0.652], ["Se", "2d", "1/3", "2/3", 0.9298]], "relaxed_in": "r²SCAN+rVV10", "starting_structure": "a calculated one from the Alexandria database"}, "values": {"gap_slope_with_pressure_meV_per_GPa": -146, "gap_slope_with_log_volume_eV": 5.02, "least_direct_gap_slope_with_log_volume_eV": 5.02, "hydrostatic_bulk_modulus_GPa": 34.3}, "ground_state": {"method": "r²SCAN+rVV10", "program": "dft", "energy_above_hull_meV_per_atom": 25, "band_gap_eV": 0.23, "band_gap_with_spin_orbit_eV": 0.14, "magnetic_order": "none"}, "notes_on_the_results": {"notes": ["With 1% less and more volume (steps of 0.01 in ln V), and the shape and atoms relaxed, the pressure changes by +0.36 and −0.32 GPa, which is a bulk modulus of 34.3 GPa. Each 1% of volume changes a by 0.17% and c by 0.66%.", "The r²SCAN+rVV10 gap changes by −51 meV when squeezed and by +50 meV when stretched, so dE/d ln V is 5.02 eV and dE/dP is −146.5 meV per GPa.", "The gap stays direct, so the least direct gap has nearly the same slope.", "Spin–orbit coupling may invert the bands, and these values, which leave it out, could then be far off.", "The remaining notes are on the crystal's structure and ground state.", "In r²SCAN+rVV10, a gap as narrow as this crystal's is often half the real one, or less."]}, "run_times": {"this_property": ["r²SCAN+rVV10 relaxation in a fixed cell, 7 runs (12 atoms, 162 k-points): from 10 s (1 step) to 52 s (5 steps) on 16 vCPUs, summing to 3.1 min.", "r²SCAN+rVV10 single point with band energies, 3 runs (12 atoms, 144 k-points, bands at 71 k-points): 12 to 20 s each on 16 vCPUs (AMD EPYC), summing to 45 s.", "Together these used 61 vCPU-minutes."]}}